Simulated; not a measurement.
{"formula": "Ta2N", "space_group": "P-31m", "property": "dilute substitutional solute", "of": {"solute": "Mo"}, "method": {"name": "r²SCAN supercell, relaxed in a fixed cell and corrected for its strain", "program": "dft", "known_error": "In pure non-magnetic metals, plain r²SCAN missed 22 measured heats of solution by 0.13 eV on average and up to 0.5, 32 changes of volume by 0.6 Å³ and up to 3.8, with transition metals' the worst, and 18 bindings with a vacancy by 0.07 eV and up to 0.2, and all three heats at saturation were 0.3 to 0.7 eV too high; no compound was checked."}, "notes": ["One atom of Mo took the place of one of Ta or N in a supercell of 72 atoms that repeats every 9.9 Å, and the atoms were relaxed in the fixed cell. Each of three unlike sites was calculated.", "No site between the atoms was calculated. Each relaxation kept its starting symmetry, so a lower form with less would have been missed. Zero-point motion and the entropy of vibrations are left out.", "An element's sites are numbered in the order in which the structure lists them.", "The values leave out spin–orbit coupling."], "structure": {"cell": {"a": 5.292, "c": 4.928}, "sites": [["Ta", "6k", 0.3333, 0, 0.2466], ["N", "1a", 0, 0, 0], ["N", "2d", "1/3", "2/3", 0.5]], "relaxed_in": "r²SCAN", "starting_structure": "a calculated one from the Materials Project"}, "values": {"replaces": "Ta", "heat_of_solution_from_its_element_eV": 0.69, "chemical_potential_of_the_replaced_atom_for_that_heat_from_its_element_eV": -0.39, "heat_of_solution_at_saturation_eV": 0.77, "change_of_volume_Å3_per_solute_atom": -1.5}, "ground_state": {"method": "r²SCAN", "program": "dft", "energy_above_hull_meV_per_atom": 0, "magnetic_order": "none"}, "notes_on_the_results": {"notes": ["Its heat of solution on Ta is 0.69 eV, counted from bcc Mo (space group Im-3m). That is for the growth of the host that favours the solute most, with a chemical potential, counted from the element at 0 K, of −0.39 eV for Ta, in equilibrium with solid TaN from the Materials Project. It would be 7.04 eV on N2 and 7.48 eV on N1, in the growth that favours each. At saturation the heat on Ta is 0.77 eV, with chemical potentials, counted from the elements at 0 K, of −0.08 eV for Mo and −0.39 eV for Ta, in equilibrium with solid TaN from the Materials Project and solid TaMo₂ from OQMD. The higher that is, the less dissolves.", "Relaxing moves the nearest atoms: 3 N by under 0.01 Å on average. By the cell's stress and the host's bulk modulus, each atom of Mo would shrink the crystal by 1.5 Å³, or 12% of a mean atom's volume. The Mo has next to no moment."]}, "run_times": {"this_property": ["Choice of a supercell: 2 s on 16 vCPUs (Intel Xeon).", "r²SCAN single point, 3 runs (9 atoms, 1,200 k-points): 18 to 19 s each on 4 vCPUs (AMD EPYC), summing to 55 s.", "r²SCAN single point, 6 runs (72 atoms): from 44 s (3×3×3 k-mesh, spin-polarised) to 3.1 min (150 k-points) on 16 vCPUs (AMD EPYC), summing to 10 min.", "r²SCAN relaxation in a fixed cell, 6 runs (72 atoms, 3×3×3 k-mesh): from 31 s (4 steps) to 96 s (5 steps) on 16 vCPUs (AMD EPYC), summing to 6.1 min.", "Together these used 4.4 vCPU-hours.", "Its runs, timed or not, include those on the perfect crystal, but not any shared ones behind its elements' energies and its competing phases."]}}